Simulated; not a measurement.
{"formula": "K3MnIn3Br8", "space_group": "R-3m", "property": "relaxed structure and formation energy", "method": {"name": "r²SCAN+U+rVV10 (U = 1.7 eV on Mn)", "program": "dft", "known_error": "On oxides and halides with a U in our tests, it missed measured formation enthalpies by 0.03 eV per atom and volumes by 2% on average. Its competing phases and elements may have used any of our builds. Put on one zero, their energies agreed within 0.13 meV per atom in nine of ten, but about one magnetic run in fifty ended in another state."}, "notes": ["A learned potential took the relaxation's first steps, and DFT finished it. No distortion of lower symmetry was looked for, except any that an order of spins or orbitals brings, so the crystal may be unstable against one.", "The hull is built from a list of measured and predicted phases of these elements, in the same method. Most of those were relaxed by a learned potential and then loosely by DFT, which in a few left the potential's cell as it was.", "The energies of the metals with a U, and of O₂, F₂ and Cl₂, each have a shift that is fitted to measured formation enthalpies.", "A label such as Br1 counts that element's sites, in the structure's order.", "The formation energy is relative to bcc K, Mn's fitted energy, fcc In and solid Br₂.", "Our list of phases has no other structure of this formula, so none was compared.", "In our tests on five chlorides and bromides, the gap in r²SCAN with a U was up to 1.5 eV too narrow.", "r²SCAN+U+rVV10 can choose the wrong magnetic order, or give one to a crystal that really has none."], "caution": "Some of these results are doubtful; see the notes after them.", "structure": {"cell": {"a": 9.202, "c": 22.321}, "sites": [["K", "9d", 0.5, 0, 0.5], ["Mn", "3a", 0, 0, 0], ["In", "9e", 0.5, 0, 0], ["Br", "6c", 0, 0, 0.2478], ["Br", "18h", 0.1401, 0.8599, 0.0709]], "relaxed_in": "r²SCAN+U+rVV10 (U = 1.7 eV on Mn)", "before_relaxation": {"source": "a calculated one from the Alexandria database", "space_group": "R-3m", "cell": {"a": 9.385, "c": 22.748}, "sites": [["K", "9d", 0.5, 0, 0.5], ["Mn", "3a", 0, 0, 0], ["In", "9e", 0.5, 0, 0], ["Br", "6c", 0, 0, 0.2483], ["Br", "18h", 0.1376, 0.8624, 0.0691]]}}, "values": {"formation_energy_eV_per_atom": -1.287, "energy_above_hull_meV_per_atom": 61, "band_gap_eV": 2.91, "gap_is_direct": false, "least_direct_gap_eV": 3.16, "density_g_per_cm3": 3.52, "volume_Å3_per_atom": 36.38, "magnetic_order": "ferromagnetic", "kind_of_order_is_decided_in_this_method": false, "net_moment_μB_per_formula_unit": 5.0, "dimensions_of_bonding": 3, "is_polar": false, "nearest_neighbours_Å": {"Mn–Br": 2.74, "K–Br": 3.22, "In–Br": 3.27}, "neighbours": {"K": "6 Br (2 at 3.22 and 4 at 3.27 Å) [KBr₆ octahedron, angles 73 to 107°]", "Mn": "6 Br at 2.74 Å [MnBr₆ octahedron]", "In": "6 Br (2 at 3.27 and 4 at 3.30 Å) [InBr₆ octahedron, angles 72 to 108°]", "Br1": "3 K at 3.22 Å and 3 In at 3.27 Å", "Br2": "1 Mn at 2.74 Å, 2 K at 3.27 Å and 2 In at 3.30 Å"}, "lowest_mixture_of_other_formulas": [{"formula": "K4MnBr6", "space_group": "R-3c", "share_of_atoms": 0.489, "formation_energy_eV_per_atom": -1.795, "structure_is_from": "the Materials Project"}, {"formula": "InBr", "space_group": "Cmcm", "share_of_atoms": 0.4, "formation_energy_eV_per_atom": -0.741, "structure_is_from": "the Materials Project"}, {"formula": "KMnBr3", "space_group": "Pnma", "share_of_atoms": 0.111, "formation_energy_eV_per_atom": -1.572, "structure_is_from": "the Materials Project"}], "energy_above_that_mixture_meV_per_atom": 61}, "notes_on_the_results": {"notes": ["Another state ties with parallel spins, which are shown by convention.", "Through its 6 Br, Mn shares edges with 6 In. Through its 6 Br, In shares edges with 2 Mn and 4 In. That count leaves out K.", "The magnetic order is undecided, since the lowest states are too close to rank with confidence. The spins lie 9.1 Å or more apart and hardly couple, so they would be paramagnetic at all but the lowest temperatures.", "Occupations of the d shells' natural orbitals, out of 1 for each spin, with U = 1.7 eV on Mn: Mn, majority 1.00 × 5 and minority 0.09 × 2, 0.02 × 3.", "The band gap runs from the top of the valence bands at the zone-boundary point k = (0.5, 0, 0.5) in the minority spin to the bottom of the conduction bands at the zone-boundary point k = (0, 0, 1.5) in the other. The least direct gap within one spin lies at the zone-boundary point k = (0, 0, 1.5). Here k is in the reciprocal axes of the conventional cell."]}, "run_times": {"relaxation_and_ground_state": ["The learned potential PET-OMat, first guess at the structure, which DFT may not use (15 atoms): 5 s on 4 vCPUs (AMD EPYC).", "r²SCAN+U+rVV10 single point, 3 runs (15 atoms, spin-polarised): from 12 s (16 k-points) to 17 s (32 k-points, light settings) on 4 vCPUs (Intel Xeon), summing to 45 s.", "r²SCAN+U+rVV10 single point, 3 runs (30 atoms, spin-polarised, light settings): from 11 s (8 k-points) to 17 s (16 k-points) on 16 vCPUs (Intel Xeon), summing to 41 s.", "r²SCAN+U+rVV10 relaxation, 3 runs (spin-polarised): from 8 s (15 atoms, 16 k-points, 5 steps) to 37 s (30 atoms, 32 k-points, 2 steps) on 16 vCPUs (Intel Xeon), summing to 57 s.", "r²SCAN+U+rVV10 single point with band energies, 2 runs (15 atoms, 4×4×4 k-mesh, spin-polarised): 11 s (bands at 24 k-points) and 20 s (bands at 30 k-points) on 16 vCPUs.", "Together these used 38 vCPU-minutes."]}}